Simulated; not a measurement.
{"material": "amorphous Ga₂O₃", "defect": "interstitial N", "method": "These results are calculated by density functional theory, in the hybrid HSE06 unless a key names another functional. The film is modelled by 6 periodic cells, with no surface, which were chosen from 8 for a low energy and a wide gap. First the learned potential PET-MAD-S 1.6 quenched them from the melt at about 50 K/ps, with springs to keep hot anions from pairing. r²SCAN then aged each by keeping whichever of over 100 local disturbances lowered it, and r²SCAN+rVV10 relaxed it to zero stress. Plain r²SCAN then relaxed its atoms once more. Each site is a random hollow of a cell. The film only relaxes about the defect, and isn't melted or annealed with it, so an impurity that was there during growth may be bonded otherwise. The search can move the defect by a bond or more, and to another place at each charge. Our plane-wave PAW DFT code relaxed each charge at fixed volume and spin, first in r²SCAN (500 eV) from distorted starts and from the neighbouring charges' structures, and then in HSE06 (450 eV) from the best of those, at the k-point (¼, ¼, ¼), with Γ too for the band edges. Spin–orbit coupling and zero-point motion are left out. Charged cells have Kumagai and Oba's correction, and vertical levels that of Gake et al., both in our own code, with the film's dielectric constants from perturbation theory in r²SCAN, at Γ in one to three of its cells.", "known_error": "In our tests, mostly on vacancies, H and main-group guests in oxides and nitrides, a site's thermodynamic level in HSE06 moved by 0.05 eV in VASP at the same structures (root mean square), by 0.2 in a cell four times as large, and by 0.2 with 60% more starts, which moved a mean of six sites by 0.1. Most hardly moved, and a few by 1 eV or more. Those starts moved HSE06's vertical levels by 0.4 eV, and formation energies in both HSE06 and r²SCAN by 0.2, apart from two sites in Si₃N₄. Where we compared them, HSE06's gaps of such cells lay from about 1.5 eV under measured ones (SiO₂ and AlN) to about 1 over (Nb₂O₅), so whether a level near an edge is in a real film's gap isn't settled.", "check_against_measurements": "In HSE06, eleven vertical levels in amorphous oxides were 0.9 eV from measured absorption, photoemission and detrapping energies (root mean square), which misses our bar of 0.6, though an absorption also has the attraction that these leave out. The error in a change was 1.2 eV, against 2.1 for predicting none. HSE06's thermodynamic levels in two silicate glasses failed against redox potentials in melts: under 80% of pairs were in order, and changes were worse than predicting none. A melt compensates each charge and these cells don't, and the errors follow the defect's charge, by about 1 eV for each unit.", "definitions": "A level is the Fermi level at which two relaxed charges are equal in energy, whatever barrier lies between them. A vertical level keeps the atoms of its first charge, and has no attraction between electron and hole. Each method's edges are its own highest filled and lowest empty levels of the same cell with nothing added. They can be tail states, and they and the film's own traps can lie on the miscoordinated atoms that a fast quench leaves. U is the level at which a charge gains an electron less that at which it loses one. It is given only at sites where every carrier is on or beside the defect, so its mean needn't be the difference of the mean levels. A carrier counts as spread if under about half of it lies in a sphere of 15 atoms' volume. So small a cell can't hold a shallow, hydrogen-like state. A state with no unpaired electron is spin-restricted. Each method has its own state of each charge, which is the lowest that it found, except that one with a spread carrier has to be 0.7 eV lower to count, and one with a carrier trapped elsewhere 0.5 eV. Charges that weren't tried can be lower, as the film itself can trap further carriers. A bond is any contact within 0.45 Å of the covalent radii's sum that no third atom bridges at over 80°. Formation energies have the Fermi level at the method's own valence edge, and exchange atoms with N₂ molecules. They leave out what the glass itself gained, where undoing the defect shows a gain. An atom's spin or share is that in its Voronoi cell.", "charges_tried": ["+1", "0", "−1", "−2", "−3"], "site": "3 of 6", "place_angstrom": [9.96, 10.24, 4.84], "the_host_cells_atoms_by_number_of_bonds_in_r2scan": {"Ga": {"4": 22, "5": 18, "6": 2}, "O": {"2": 3, "3": 56, "4": 4}}, "structure_before_relaxing_made_from_the_r2scan_host": {"lattice_angstrom": [[10.806, -0.07, -0.035], [-0.07, 10.583, -0.112], [-0.035, -0.112, 10.745]], "positions_angstrom": {"Ga1": [9.25, 9.66, 7.67], "Ga2": [9.23, 6.94, 7.1], "Ga3": [9.33, 4.71, 9.43], "Ga4": [7.07, 9.95, 10.01], "Ga5": [5.19, 6.93, 9.35], "Ga6": [2.98, 9.05, 2.95], "Ga7": [3.52, 6.32, 3.69], "Ga8": [4.7, 2.98, 5.58], "Ga9": [5.3, 7.41, 1.64], "Ga10": [4.58, 8.32, 5.96], "Ga11": [6.98, 2.64, 0.25], "Ga12": [6.96, 1.22, 7.16], "Ga13": [1.47, 4.55, 2.58], "Ga14": [0.19, 9.32, 2.29], "Ga15": [6.44, 6.15, 4.71], "Ga16": [2.56, 6.43, 0.53], "Ga17": [10.35, 1.29, 6.19], "Ga18": [8.07, 5.56, 0.99], "Ga19": [10.37, 1.89, 3.12], "Ga20": [6.03, 4.12, 8.46], "Ga21": [1.74, 10.31, -0.12], "Ga22": [2.32, 7.9, 8.3], "Ga23": [1.24, 3.4, 8.19], "Ga24": [3.61, 5.46, 6.91], "Ga25": [7.68, 8.98, 5.11], "Ga26": [8.5, 3.92, 6.48], "Ga27": [1.06, 5.81, 5.72], "Ga28": [9.66, 6.29, 3.71], "Ga29": [7.96, 0.65, 2.39], "Ga30": [4.7, 3.48, 2.39], "Ga31": [4.65, 10.1, 8.8], "Ga32": [5.39, 0.29, 4.36], "Ga33": [8.11, 8.37, 2.28], "Ga34": [7.47, 3.68, 3.42], "Ga35": [2.36, 1.11, 4.75], "Ga36": [1.15, 9.05, 5.66], "Ga37": [2.24, 0.47, 7.78], "Ga38": [9.81, 0.41, 0.25], "Ga39": [1.0, 3.13, 0.18], "Ga40": [4.85, 0.37, 1.41], "Ga41": [10.54, 7.56, 10.1], "Ga42": [3.93, 2.06, 10.05], "O43": [7.3, 3.02, 7.6], "O44": [4.03, 2.16, 1.29], "O45": [7.8, 7.31, 4.15], "O46": [8.97, 5.25, 7.72], "O47": [2.43, 10.4, 5.97], "O48": [5.88, 9.41, 5.22], "O49": [7.6, 4.71, 5.08], "O50": [1.52, 7.55, 6.65], "O51": [6.42, -0.01, 8.35], "O52": [4.71, 4.01, 7.12], "O53": [0.65, 1.14, 10.65], "O54": [0.64, 2.98, 2.08], "O55": [6.47, 5.82, 8.82], "O56": [2.88, 5.59, 5.24], "O57": [3.67, 0.01, 10.57], "O58": [6.49, 3.72, 1.75], "O59": [2.41, 3.07, 9.69], "O60": [0.94, 1.73, 7.51], "O61": [1.57, 7.26, 9.98], "O62": [0.52, 1.32, 4.57], "O63": [8.13, 8.39, 6.76], "O64": [10.63, 9.95, 6.46], "O65": [3.3, 4.61, 2.74], "O66": [6.13, 0.89, 2.8], "O67": [9.85, 7.72, 2.46], "O68": [3.65, 0.28, 3.68], "O69": [5.66, 8.67, 9.78], "O70": [8.1, 9.8, 3.56], "O71": [9.49, 6.14, 10.61], "O72": [8.54, 1.73, 0.84], "O73": [4.73, 9.13, 1.98], "O74": [5.32, 6.62, 6.1], "O75": [4.41, 6.54, 0.26], "O76": [7.93, 4.1, 10.45], "O77": [6.15, 0.88, 0.12], "O78": [3.61, 6.48, 8.43], "O79": [10.01, 7.96, 8.4], "O80": [10.68, 3.52, 9.43], "O81": [7.88, 9.71, 0.99], "O82": [1.64, 4.89, 7.27], "O83": [8.57, 0.55, 6.6], "O84": [5.33, 6.34, 3.2], "O85": [2.98, 2.71, 5.21], "O86": [10.66, 9.24, 0.26], "O87": [1.43, 5.0, 0.78], "O88": [1.9, 9.82, 1.63], "O89": [10.09, 0.29, 2.22], "O90": [3.86, 1.15, 8.33], "O91": [1.13, 9.03, 3.87], "O92": [0.55, 5.44, 3.86], "O93": [7.11, 7.12, 1.27], "O94": [5.56, 3.56, 4.05], "O95": [5.72, 1.45, 5.79], "O96": [3.53, 8.1, 4.49], "O97": [8.68, 5.05, 2.66], "O98": [2.68, 7.2, 2.23], "O99": [8.57, 2.17, 3.53], "O100": [9.99, 3.09, 6.06], "O101": [3.92, 8.87, 7.59], "O102": [8.78, 10.36, 9.31], "O103": [1.69, 9.66, 8.81], "O104": [5.48, 3.07, 9.85], "O105": [10.1, 6.5, 5.55], "N106": [9.96, 10.24, 4.84]}}, "gap_in_hse06_ev": 3.79, "gap_in_r2scan_ev": 2.62, "levels": [{"charges": "+1/0", "above_valence_edge_in_hse06_ev": 2.77, "below_conduction_edge_in_hse06_ev": 1.02, "above_valence_edge_in_r2scan_ev": 1.9}, {"charges": "0/−1", "above_valence_edge_in_hse06_ev": 2.83, "below_conduction_edge_in_hse06_ev": 0.96, "above_valence_edge_in_r2scan_ev": 1.93}, {"charges": "−1/−2", "above_valence_edge_in_hse06_ev": 3.22, "below_conduction_edge_in_hse06_ev": 0.57, "above_valence_edge_in_r2scan_ev": 2.27, "notes_on_hse06": ["Here neither charge is the lowest anywhere in the gap."]}, {"charges": "−2/−3", "above_valence_edge_in_hse06_ev": 2.28, "below_conduction_edge_in_hse06_ev": 1.51, "above_valence_edge_in_r2scan_ev": 1.38}, {"charges": "−1/−3", "above_valence_edge_in_hse06_ev": 2.75, "below_conduction_edge_in_hse06_ev": 1.04, "above_valence_edge_in_r2scan_ev": 1.82}, {"charges": "0/−3", "above_valence_edge_in_hse06_ev": 2.78, "below_conduction_edge_in_hse06_ev": 1.01, "above_valence_edge_in_r2scan_ev": 1.86}], "vertical_levels": [{"from_charge": "+1", "to_charge": "0", "above_valence_edge_in_hse06_ev": 4.45, "below_conduction_edge_in_hse06_ev": -0.66, "notes_on_hse06": ["Here it lies within the conduction band."]}, {"from_charge": "0", "to_charge": "+1", "above_valence_edge_in_hse06_ev": 0.36, "below_conduction_edge_in_hse06_ev": 3.43}, {"from_charge": "0", "to_charge": "−1", "above_valence_edge_in_hse06_ev": 4.76, "below_conduction_edge_in_hse06_ev": -0.97, "notes_on_hse06": ["Here it lies within the conduction band."]}, {"from_charge": "−1", "to_charge": "0", "above_valence_edge_in_hse06_ev": 0.61, "below_conduction_edge_in_hse06_ev": 3.18}, {"from_charge": "−2", "to_charge": "−1", "above_valence_edge_in_hse06_ev": 0.95, "below_conduction_edge_in_hse06_ev": 2.85}, {"from_charge": "−2", "to_charge": "−3", "above_valence_edge_in_hse06_ev": 5.08, "below_conduction_edge_in_hse06_ev": -1.29, "notes_on_hse06": ["Here it lies within the conduction band."]}, {"from_charge": "−3", "to_charge": "−2", "above_valence_edge_in_hse06_ev": 0.78, "below_conduction_edge_in_hse06_ev": 3.01}], "u_by_charge_in_hse06_ev": {"0": 0.06, "−1": 0.38, "−2": -0.94}, "states_in_hse06": [{"charge": "+1", "unpaired_electrons": 2, "carriers": "on or beside the defect", "lowest_of_the_charges_tried_at_fermi_levels": "below 2.77 eV", "formation_energy_in_hse06_ev": 1.52, "formation_energy_in_r2scan_ev": 2.17, "correction_included_in_hse06_ev": 0.22, "bonds_of_the_added_N": "O at 1.25, Ga at 2.11 Å", "new_bonds_between_anions": ["O64–N106 at 1.25 Å"], "atoms_with_most_spin": [{"atom": "N106", "spin": 1.35}, {"atom": "O64", "spin": 0.43, "from_the_added_atom_angstrom": 1.2, "bonds": "N at 1.25, Ga at 2.12 Å"}], "other_minima": [{"uncorrected_energy_over_this_in_hse06_ev": 0.28, "unpaired_electrons": 0}], "unpaired_electrons_tried_in_either_method": [0, 2], "starts": {"HSE06": 2, "r²SCAN": 26}, "largest_force_ev_per_angstrom": 0.028, "relaxed_positions_of_atoms_that_moved_over_0.15_angstrom": {"Ga10": [4.72, 8.28, 6.01], "Ga17": [10.38, 1.65, 6.17], "Ga25": [7.78, 8.89, 5.01], "Ga26": [8.52, 4.09, 6.51], "Ga27": [0.99, 5.63, 5.74], "Ga33": [8.14, 8.39, 2.11], "Ga36": [1.78, 8.71, 5.44], "O47": [2.27, 10.4, 5.97], "O64": [10.52, 9.48, 6.09], "O70": [7.75, 9.71, 3.37], "O81": [7.96, 9.73, 0.85], "O83": [8.84, 0.7, 6.74], "O91": [1.25, 9.05, 3.77], "O95": [5.87, 1.45, 5.73], "O96": [3.46, 8.15, 4.63], "O100": [10.11, 3.42, 6.09], "N106": [9.82, 9.43, 5.05]}}, {"charge": "0", "unpaired_electrons": 1, "carriers": "on or beside the defect", "lowest_of_the_charges_tried_at_fermi_levels": "above 2.77 eV and below 2.78 eV", "formation_energy_in_hse06_ev": 4.29, "formation_energy_in_r2scan_ev": 4.07, "bonds_of_the_added_N": "O at 1.38, Ga at 1.99, Ga at 2.23 Å", "new_bonds_between_anions": ["O64–N106 at 1.38 Å"], "atoms_with_most_spin": [{"atom": "N106", "spin": 0.79}, {"atom": "O64", "spin": 0.15, "from_the_added_atom_angstrom": 1.4, "bonds": "N at 1.38, Ga at 1.90, Ga at 2.12 Å"}], "other_minima": [{"uncorrected_energy_over_this_in_hse06_ev": 0.14, "unpaired_electrons": 1}], "unpaired_electrons_tried_in_either_method": [1, 3], "starts": {"HSE06": 2, "r²SCAN": 30}, "largest_force_ev_per_angstrom": 0.008, "relaxed_positions_of_atoms_that_moved_over_0.15_angstrom": {"Ga1": [9.05, 9.6, 7.83], "Ga15": [6.53, 6.28, 4.74], "Ga25": [8.04, 9.14, 5.19], "Ga36": [1.36, 8.78, 5.4], "O45": [7.94, 7.38, 4.22], "O47": [2.25, 10.33, 5.92], "O48": [6.03, 9.38, 5.19], "O63": [8.01, 8.34, 6.89], "O64": [10.53, 9.95, 6.69], "O88": [1.98, 9.76, 1.46], "O91": [1.3, 9.02, 3.64], "O98": [2.85, 7.18, 2.2], "O105": [10.06, 6.31, 5.61], "N106": [10.24, 9.19, 5.58]}}, {"charge": "−1", "unpaired_electrons": 0, "carriers": "on or beside the defect", "formation_energy_in_hse06_ev": 7.13, "formation_energy_in_r2scan_ev": 6.0, "correction_included_in_hse06_ev": 0.07, "bonds_of_the_added_N": "O at 1.48, Ga at 1.91, Ga at 2.03, Ga at 2.12 Å", "new_bonds_between_anions": ["O64–N106 at 1.48 Å"], "unpaired_electrons_tried_in_either_method": [0, 2], "starts": {"HSE06": 1, "r²SCAN": 30}, "largest_force_ev_per_angstrom": 0.017, "relaxed_positions_of_atoms_that_moved_over_0.15_angstrom": {"Ga1": [10.27, 9.61, 8.69], "Ga2": [9.3, 7.22, 6.91], "Ga7": [3.69, 6.35, 3.79], "Ga15": [6.77, 6.56, 4.97], "Ga17": [10.17, 1.35, 6.23], "Ga24": [3.73, 5.56, 6.87], "Ga25": [8.07, 9.38, 5.33], "Ga26": [8.49, 4.11, 6.5], "Ga36": [0.98, 8.87, 5.57], "Ga38": [9.73, 0.52, 0.39], "Ga41": [10.57, 7.39, 10.33], "O45": [8.11, 7.19, 3.78], "O46": [8.99, 5.41, 7.7], "O47": [2.12, 10.32, 5.96], "O62": [0.38, 1.3, 4.63], "O63": [7.64, 7.74, 6.27], "O64": [10.31, 10.15, 6.92], "O67": [10.02, 7.72, 2.16], "O71": [9.51, 5.99, 10.7], "O72": [8.47, 1.78, 0.99], "O79": [9.94, 7.81, 8.58], "O83": [8.34, 0.64, 6.06], "O84": [5.5, 6.5, 3.36], "O86": [10.67, 9.33, -0.05], "O88": [1.88, 9.69, 1.55], "O94": [5.58, 3.41, 4.04], "O95": [5.48, 1.4, 5.85], "O97": [8.78, 4.89, 2.59], "O100": [9.96, 3.15, 6.22], "O102": [8.85, 10.6, 9.34], "O103": [1.49, 9.72, 8.76], "O105": [10.15, 6.33, 5.5], "N106": [9.95, 9.03, 6.03]}}, {"charge": "−2", "unpaired_electrons": 1, "carriers": "on or beside the defect", "formation_energy_in_hse06_ev": 10.34, "formation_energy_in_r2scan_ev": 8.27, "correction_included_in_hse06_ev": 0.38, "bonds_of_the_added_N": "Ga at 1.93, Ga at 2.00, Ga at 2.02 Å", "atoms_with_most_spin": [{"atom": "N106", "spin": 0.87}], "unpaired_electrons_tried_in_either_method": [1], "starts": {"HSE06": 1, "r²SCAN": 28}, "largest_force_ev_per_angstrom": 0.033, "relaxed_positions_of_atoms_that_moved_over_0.15_angstrom": {"Ga13": [1.39, 4.66, 2.65], "Ga18": [8.18, 5.62, 1.13], "Ga23": [1.34, 3.46, 8.31], "Ga25": [8.04, 8.96, 5.1], "Ga28": [9.66, 6.6, 3.92], "Ga32": [5.51, 0.19, 4.35], "Ga35": [2.34, 0.94, 4.72], "Ga36": [0.82, 9.05, 5.61], "O46": [8.81, 5.21, 7.93], "O47": [2.31, 10.28, 5.97], "O48": [6.05, 9.36, 5.24], "O49": [7.46, 4.66, 5.14], "O60": [1.02, 1.87, 7.54], "O63": [8.07, 8.3, 6.9], "O64": [10.78, 10.15, 6.87], "O67": [9.85, 7.79, 2.32], "O70": [7.93, 9.81, 3.44], "O76": [7.95, 4.15, 10.61], "O83": [8.56, 0.4, 6.48], "O85": [2.95, 2.57, 5.14], "O88": [1.98, 9.73, 1.53], "O91": [1.29, 9.3, 3.8], "O92": [0.59, 5.71, 3.9], "O97": [8.7, 5.12, 2.8], "O105": [9.92, 5.89, 5.81], "N106": [9.93, 8.33, 4.94]}}, {"charge": "−3", "unpaired_electrons": 0, "lowest_of_the_charges_tried_at_fermi_levels": "above 2.78 eV", "formation_energy_in_hse06_ev": 12.62, "formation_energy_in_r2scan_ev": 9.64, "correction_included_in_hse06_ev": 0.77, "bonds_of_the_added_N": "Ga at 1.89, Ga at 1.94, Ga at 1.99, Ga at 2.06 Å", "unpaired_electrons_tried_in_either_method": [0], "starts": {"HSE06": 1, "r²SCAN": 17}, "largest_force_ev_per_angstrom": 0.03, "relaxed_positions_of_atoms_that_moved_over_0.15_angstrom": {"Ga1": [10.22, 9.85, 8.09], "Ga2": [9.21, 7.06, 7.01], "Ga7": [3.7, 6.28, 3.81], "Ga8": [4.58, 3.08, 5.52], "Ga12": [6.73, 1.26, 7.05], "Ga15": [6.75, 6.53, 4.94], "Ga17": [10.05, 1.07, 6.06], "Ga23": [0.68, 3.23, 7.57], "Ga24": [3.22, 5.25, 7.1], "Ga25": [8.07, 9.45, 5.42], "Ga27": [1.05, 5.96, 5.63], "Ga30": [4.56, 3.22, 2.64], "Ga32": [5.27, 0.22, 4.42], "Ga35": [2.29, 1.29, 4.94], "Ga36": [0.86, 9.1, 5.63], "Ga37": [2.12, 0.79, 7.76], "Ga39": [1.03, 3.18, 0.04], "Ga40": [4.85, 0.21, 1.37], "O43": [7.19, 3.06, 7.46], "O44": [4.01, 1.98, 1.29], "O45": [8.0, 7.22, 3.81], "O47": [2.1, 10.43, 6.05], "O49": [7.75, 4.83, 5.04], "O52": [4.54, 3.98, 7.13], "O57": [3.65, -0.47, 10.61], "O58": [6.36, 3.58, 1.79], "O59": [2.49, 3.18, 9.78], "O60": [2.15, 2.39, 6.72], "O62": [0.43, 1.47, 4.59], "O63": [7.73, 7.83, 6.34], "O64": [10.93, 11.69, 7.68], "O65": [3.39, 4.68, 2.62], "O67": [9.92, 7.69, 2.26], "O68": [3.51, 0.13, 3.89], "O69": [5.81, 8.64, 9.64], "O80": [10.68, 3.49, 9.28], "O82": [1.33, 4.97, 7.24], "O83": [8.15, 0.75, 6.05], "O84": [5.47, 6.42, 3.31], "O85": [3.3, 2.67, 4.27], "O90": [3.75, 1.06, 8.61], "O91": [1.08, 8.89, 3.87], "O95": [5.3, 1.42, 5.89], "O97": [8.74, 4.96, 2.53], "O100": [9.98, 3.01, 6.35], "O103": [1.41, 9.72, 8.7], "N106": [9.98, 9.67, 6.17]}}]}